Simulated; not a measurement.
{"material": "amorphous Al₃₈Sn₃₅In₂₇ oxide", "nominal_atomic_percent": {"Al": 14.21, "In": 10.09, "O": 62.62, "Sn": 13.08}, "how_its_cells_were_made": "The learned potential PET-MAD-S 1.6 cooled 6 melts of about 99 atoms (starting temperature 3600 to 3900 K) at 79 to 86 K/ps, with its pressure corrected to DFT's, to 45% of their starting temperature, and then to 300 K in a few ps. VASP, in r²SCAN+rVV10 without spin, then relaxed each glass's atoms and volume at 0 K. Springs kept the hot anions from pairing. So fast a quench leaves more disorder than a real glass has, and the composition may really crystallise or unmix.", "cell": "Number 2 of 6. One cell's values scatter about the glass's.", "atoms_in_the_cell": {"Al": 14, "In": 10, "O": 62, "Sn": 13}, "structure": {"method": "A learned potential's quench, last relaxed in r²SCAN+rVV10 by our DFT code.", "cubic_cell_side_angstrom": 10.627, "positions_angstrom": {"Al": [[8.29, 8.31, 10.62], [3.55, 5.89, 6.95], [7.38, 10.32, 1.4], [2.15, 7.67, 3.26], [5.03, 1.0, 3.68], [5.54, 9.38, 9.47], [4.11, 0.05, 1.11], [9.05, 1.8, 0.17], [10.42, 9.18, 2.34], [2.62, 8.78, 7.79], [0.97, 7.37, 5.65], [2.72, 3.28, 7.72], [2.91, 2.77, 1.93], [7.14, 6.03, 1.91]], "In": [[5.0, 2.41, 9.95], [1.71, 4.73, 10.12], [5.93, 5.91, 9.2], [9.07, 4.49, 5.23], [2.03, 4.13, 4.52], [10.28, 9.8, 8.33], [7.61, 2.77, 2.48], [5.57, 4.34, 4.73], [10.35, 5.83, 2.77], [0.21, 1.94, 7.05]], "O": [[1.41, 6.28, 4.11], [9.14, 0.54, 7.19], [4.97, 0.4, 10.19], [2.45, 10.48, 0.39], [0.14, 5.0, 0.98], [1.32, 0.46, 8.14], [4.19, 1.55, 2.01], [2.84, 6.35, 0.32], [6.95, 7.79, 2.55], [8.45, 9.83, 4.4], [1.62, 2.61, 0.76], [1.71, 3.24, 6.33], [3.93, 3.76, 0.47], [5.83, 9.93, 7.7], [10.62, 5.67, 9.1], [1.7, 8.72, 4.6], [3.79, 7.14, 2.98], [1.39, 8.57, 9.12], [3.04, 4.37, 2.72], [6.89, 9.38, 0.03], [0.55, 0.01, 2.81], [5.79, 5.26, 2.91], [8.83, 3.1, 9.63], [6.72, 1.85, 6.98], [3.91, 8.64, 9.07], [9.41, 3.4, 6.95], [9.6, 2.31, 1.77], [5.99, 2.55, 3.71], [2.47, 7.25, 6.76], [9.17, 8.27, 9.12], [6.1, 3.84, 9.03], [5.98, 8.04, 4.91], [5.77, 6.23, 0.59], [5.18, 6.4, 7.25], [3.14, 4.88, 8.33], [3.77, 4.82, 5.57], [3.82, 1.51, 5.08], [8.98, 9.44, 1.32], [7.45, 1.36, 0.82], [0.55, 0.92, 5.25], [8.7, 2.09, 4.34], [9.93, 7.84, 3.4], [3.8, 10.08, 3.5], [4.32, 8.9, 1.11], [1.97, 2.19, 3.41], [3.22, 10.0, 6.57], [7.81, 4.43, 1.29], [10.36, 6.0, 6.04], [8.07, 5.51, 8.59], [10.12, 0.61, 10.1], [3.99, 2.08, 8.04], [6.04, 10.44, 2.53], [0.06, 8.35, 6.85], [1.41, 2.96, 8.89], [7.13, 4.5, 6.06], [8.45, 6.72, 0.69], [6.51, 7.86, 8.89], [8.08, 7.52, 6.37], [10.59, 3.94, 3.88], [1.29, 8.2, 1.77], [8.33, 5.82, 3.64], [5.99, 0.22, 5.12]], "Sn": [[7.64, 3.48, 7.82], [1.4, 1.22, 10.02], [7.91, 0.69, 5.62], [6.22, 8.07, 6.91], [2.28, 0.06, 4.75], [8.09, 7.88, 4.3], [4.82, 0.78, 6.71], [9.14, 5.0, 10.39], [5.17, 8.61, 3.07], [10.62, 1.82, 3.41], [4.22, 5.53, 1.63], [9.59, 6.8, 7.74], [2.57, 8.37, 0.09]]}}, "density": {"method": "The volume that VASP's r²SCAN+rVV10 gave after the learned potential's quench.", "known_error": "It was 4% from the measured density (root mean square) in 45 oxide glasses and dense films.", "g_per_cm3": 5.62}, "thermal_conductivity": {"method": "Calculated by the harmonic theory of Allen and Feldman, in r²SCAN+rVV10 without spin, by our plane-wave PAW DFT code. That relaxed the cell's atoms again at its volume, to 0.003 eV/Å, and found its force constants by perturbation theory, at 500 eV and Γ. They were interpolated to 4×4×4 wavevectors, with the long-ranged forces of the Born charges. A mode's diffusivity sums its couplings to the others by the heat flux, and we gave that sum's delta function a Gaussian's standard deviation of 1.3 meV, which is four spacings of the lower half of the modes. The modes have Bose–Einstein statistics, and the structure is frozen at every temperature. Anharmonicity, the long free paths of sound waves, any electrons' heat and a film's interfaces are left out.", "known_error": "It usually reads low, and it failed its check on films. For about 55 bulk oxide glasses at room temperature, it gave a median 0.8 of the measured value, and 0.65 to 1.1 for eight in ten. About a quarter of those were measured as diffusivities, which we multiplied by our own heat capacities. For 19 oxide and nitride films the median was 0.8 too, but that range was 0.5 to 1.6, and it predicted the changes between one laboratory's films no better than assuming none. In–Zn and In–Ga–Zn oxides read 0.45 to 0.75, and no oxide of Hf or Zr could be checked. Other temperatures are nearly unchecked, and the cold values can be much lower still, as Si₃N₄'s was at 100 K.", "at_300_k_w_per_m_k": 0.867, "along_x_y_and_z_at_300_k_w_per_m_k": [0.888, 0.868, 0.846], "by_temperature_w_per_m_k": {"100 K": 0.436, "150 K": 0.602, "200 K": 0.721, "250 K": 0.806, "300 K": 0.867, "400 K": 0.943, "500 K": 0.986, "600 K": 1.01}}, "dielectric_response": {"method": "Perturbation theory in r²SCAN+rVV10 by our DFT code, on a shifted 2×2×2 mesh, with the ions' part from the harmonic modes at Γ. One soft mode can dominate that part in a cell.", "known_error": "These weren't themselves checked against measurements. In 356 oxide cells both constants were a median 2% above those of a method in VASP, whose static constant erred by about 25% against measured oxides. That one was 1.6 to 1.8 times too high for five of nine films with much La or Zr, and only 0.4 to 0.6 of the four highest measured constants, those of Nb₂O₅, SrTa₂O₆, LaLuO₃ and a bismuth borate.", "electronic_dielectric_constant": 3.78, "static_dielectric_constant": 12.1, "mean_born_charges_e": {"Al": 2.88, "In": 3.26, "O": -2.01, "Sn": 3.99}}, "run_times": ["r²SCAN+rVV10 relaxation, perturbation theory with a field and Allen–Feldman sums in our DFT code (99 atoms): 529 s on 16 vCPUs (AMD EPYC)."]}